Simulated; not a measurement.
{"formula": "BaFe2(PO4)2", "space_group": "P1", "property": "band gap", "method": {"name": "HSE06, without phonons or spin–orbit coupling", "program": "dft", "known_error": "In our tests on 44 magnetic insulators of 3d metals, HSE06 missed the measured gap, mostly an edge of absorption, by 0.7 eV on average, and was usually too wide."}, "notes": ["Whether the gap is direct is judged in the zone of the magnetic cell, which is twice as large as the crystal's primitive cell and folds its bands.", "Excitations within a partly filled d shell can absorb light far below this gap.", "The remaining notes are on the crystal's structure and ground state.", "r²SCAN+U can choose the wrong magnetic order, or give one to a crystal that really has none.", "With a U, an order of the d orbitals can distort a crystal far more than it really does."], "values": {"band_gap_eV": 3.65, "gap_type": "direct", "least_direct_gap_eV": 3.65, "sizes_of_the_largest_moments_within_atomic_spheres_μB": {"Fe": 3.48}}, "measured": ["Measured on BaFe2(PO4)2 (R-3): optical gap 1.5 eV (optical spectroscopy).", "Measured on BaFe2(PO4)2 (R-3): ordered moment 5 μB (for Fe, powder neutron diffraction)."], "structure": {"cell": {"a": 4.882, "b": 4.887, "c": 8.27, "alpha": 73.25, "beta": 73.7, "gamma": 60.16}, "sites": [["Ba", "1a", 0, 0, 0], ["Fe", "1a", 0.1736, 0.1595, 0.4894], ["Fe", "1a", 0.8272, 0.8335, 0.5102], ["P", "1a", 0.4178, 0.4208, 0.7272], ["P", "1a", 0.5768, 0.5699, 0.2721], ["O", "1a", 0.1421, 0.4267, 0.6648], ["O", "1a", 0.2464, 0.8391, 0.335], ["O", "1a", 0.3631, 0.3589, 0.9209], ["O", "1a", 0.4231, 0.7505, 0.6581], ["O", "1a", 0.5653, 0.2433, 0.3321], ["O", "1a", 0.6503, 0.6386, 0.0785], ["O", "1a", 0.7421, 0.147, 0.6606], ["O", "1a", 0.8448, 0.5562, 0.3472]], "relaxed_in": "r²SCAN+U (U = 2.5 eV on Fe)", "starting_structure": "a calculated one from the Materials Project"}, "ground_state": {"method": "r²SCAN+U", "program": "dft", "energy_above_hull_meV_per_atom": 0, "band_gap_eV": 3.09, "magnetic_order": "antiferromagnetic"}, "notes_on_the_results": {"notes": ["The remaining notes are on the crystal's structure and ground state.", "The crystal's relaxation began in space group R-3 with 13 atoms in the primitive cell, and didn't keep that symmetry."]}, "run_times": {"this_property": ["HSE06 single point (26 atoms, 16 k-points, spin-polarised): 6.1 min on 16 vCPUs (AMD EPYC)."]}}